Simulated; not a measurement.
{"formula": "Ge2O3", "space_group": "R-3", "property": "spin–orbit splittings at the band edges", "method": {"name": "r²SCAN with spin–orbit coupling", "program": "dft", "known_error": "In our tests on 11 semiconductors with no atom heavier than tellurium, r²SCAN's split-off energies were typically 5% under the measured ones (in Carrier and Wei, arXiv:cond-mat/0403409), while its gaps are usually too narrow, and its spin splittings have had only one test against measurement (Sakano et al., arXiv:1205.3005)."}, "notes": ["The bands, and so the gap, were made self-consistent with spin–orbit coupling, with no atom moved.", "The crystal has an inversion, which with time reversal keeps every level twofold, so no band's spins are split.", "Coordinates of k are in the reciprocal axes of the conventional cell.", "The remaining notes are on the crystal's structure and ground state.", "The gap in r²SCAN+rVV10 is typically 20 to 30% too narrow, by our tests."], "values": {"r²SCAN_gap_without_the_coupling_eV": 3.27, "r²SCAN_gap_with_the_coupling_eV": 3.26, "valence_top_at": "Γ", "conduction_bottom_at": "near k = (0.36, 0.22, 0.49)", "valence_spin_splitting_meV": 0, "valence_spin_splitting_coefficient_α_eV_Å": 0, "conduction_spin_splitting_meV": 0, "conduction_spin_splitting_coefficient_α_eV_Å": 0}, "structure": {"cell": {"a": 4.837, "c": 19.571}, "sites": [["Ge", "6c", 0, 0, 0.1042], ["Ge", "6c", 0, 0, 0.3331], ["O", "18f", 0.0007, 0.3507, 0.053]], "relaxed_in": "r²SCAN+rVV10", "starting_structure": "a calculated one from the Open Quantum Materials Database"}, "ground_state": {"method": "r²SCAN+rVV10", "program": "dft", "energy_above_hull_meV_per_atom": 105, "magnetic_order": "none"}, "notes_on_the_results": {"notes": ["Without the coupling, neither edge is a threefold level that lies clear of the other bands, so no split-off energy is given."]}, "run_times": {"this_property": ["r²SCAN single point, 2 runs (10 atoms): 4 s (81 k-points) and 7 s (320 k-points) on 4 vCPUs (AMD EPYC).", "r²SCAN single point with band energies, 3 runs (10 atoms, 81 k-points): from 6 s (bands at 33 k-points) to 8 s (bands at 99 k-points) on 4 vCPUs (AMD EPYC), summing to 20 s.", "r²SCAN+SOC single point with band energies (10 atoms, 81 k-points, with a search for the band edges over many further k-points): 7 s on 16 vCPUs (AMD EPYC).", "Together these used 3.9 vCPU-minutes."]}}